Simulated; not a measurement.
{"formula": "Sr2ZnSi2O7", "space_group": "P-42_1m", "property": "point defect", "of": {"defect": "interstitial H"}, "method": {"name": "HSE06 supercell at one k-point, with the atoms held where r²SCAN left them after a search in PBEsol, and corrected for its size", "program": "VASP 6.6.1, with our DFT code for the band gap and the permittivities, and pydefect 0.10.1 for the correction", "known_error": "Hydrogen's levels were 0.09 eV from measured ones on average in eight semiconductors, though in wide gaps it came out deep where a shallow state is also seen."}, "notes": ["Charges from +1 to −1 were calculated, in a supercell of 48 atoms whose images lie 9.5 Å apart. There, at one mean-value k-point, away from Γ, VASP relaxed twelve defect structures with PBEsol, and then, with r²SCAN, the best at each charge that the defect held. A relaxation stops, often at its first step in the second functional, once it is predicted to gain under 4 meV more in the first or 8 meV in the second, and that gain is counted. One that runs out of steps may have up to 50 meV left. The size correction (after Kumagai and Oba) uses a static permittivity of 6.9 to 8.8 by axis.", "Only its likeliest places were calculated, so a lower one may have been missed. Only the nearest neighbours are listed, so longer bonds may be left out.", "The remaining notes are on the crystal's structure and ground state.", "The gap in r²SCAN is typically 20 to 30% too narrow, by our tests."], "caution": "Some of these results are doubtful; see the notes after them.", "values": {"host_band_gap_eV": 5.81, "stable_charges": [1, -1], "transition_levels": [{"charges": "+1/-1", "above_valence_band_eV": 3.93, "below_conduction_band_eV": 1.88}]}, "structure": {"cell": {"a": 8.002, "c": 5.169}, "sites": [["Sr", "4e", 0.1655, 0.6655, 0.4931], ["Zn", "2a", 0, 0, 0], ["Si", "4e", 0.3613, 0.8613, 0.0529], ["O", "2c", 0, 0.5, 0.8393], ["O", "4e", 0.3603, 0.8603, 0.7432], ["O", "8f", 0.0799, 0.1903, 0.8012]], "relaxed_in": "r²SCAN", "starting_structure": "a calculated one from the Materials Project"}, "ground_state": {"method": "r²SCAN", "program": "our DFT code", "energy_above_hull_meV_per_atom": 0, "magnetic_order": "none"}, "notes_on_the_results": {"notes": ["VASP then ran HSE06 on three of the defect's structures and on the perfect cell, with the atoms held. Those are the states that were stable in r²SCAN or might become so, and the hybrid hasn't tested any other charge. The valence-band top is the perfect cell's highest level, moved by r²SCAN's step from its k-point to the true top, and the gap of 5.8 eV is HSE06's by our DFT code.", "As the Fermi level rises through the gap, the defect's charge goes from +1 to −1. (+1/−1) lies 3.93 eV above the valence-band top and 1.88 eV below the conduction-band bottom. It takes more than one electron at once (negative U), and there the charge 0 lies 1.23 eV higher.", "Counting from the valence-band top, the study from r²SCAN's energies, in the same gap, has (+1/−1) at 3.80 eV.", "At a charge of +1, it has 1 O at 0.98 Å. At a charge of −1, it has 1 Si at 1.62 Å and 1 Sr at 2.44 Å.", "HSE06 often makes so wide a gap too narrow, by a few tenths of an eV or, in the widest, by over 2 eV, so levels may lie further from one edge or both than is given, and one just inside the true gap may be missed."]}, "run_times": {"this_property": ["Our DFT code, r²SCAN single point (24 atoms, 24 k-points): 7 s on 4 vCPUs (AMD EPYC 9R45).", "Our DFT code, HSE06 single point (24 atoms, 16 k-points): 37 s on 16 vCPUs (Intel Xeon).", "Our DFT code, r²SCAN single point with band energies (24 atoms, 54 k-points, bands at 4 k-points): 20 s on 4 vCPUs (Intel Xeon).", "Our DFT code, r²SCAN DFPT Γ-point phonons, permittivity and Born charges with their ground state (24 atoms, 24 k-points, further k-points of its own for the field's response): 2.5 min on 4 vCPUs (Intel Xeon 6975P-C).", "pydefect, finite-size charge corrections, 14 runs: 2 to 3 s each on 4 vCPUs (AMD EPYC), summing to 29 s.", "Its runs, timed or not, include those on the perfect crystal, and the semilocal search for the defect's structures."]}}